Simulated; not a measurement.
{"subject": "Diffusion of one Fe adatom on Cu(110)", "series": ["Adatoms on Cu(110), in which the adatom changes", "Fe adatoms on metals' fcc (110) faces, in which the substrate's metal changes"], "substrate": "The cell has Cu₈₄ and one adatom, in 10.07 × 10.68 Å at 90°, and is 23.1 Å high. It was cut from the fcc crystal (a = 3.561 Å in r²SCAN+rVV10), with close-packed rows along x, and its lowest 36 atoms are held. The clean slab was relaxed in each semilocal method, also from one random shake, which found nothing lower by over 0.02 eV. No other reconstruction was tried, whatever the real face does.", "method": {"r²SCAN+rVV10": "Plane-wave PAW in the DFT code, with a cutoff of 510 eV (the middle of a smooth one), 3 × 3 k-points centred on Γ, Gaussian smearing of 0.15 eV extrapolated to zero, and a dipole correction. Spin is collinear, with a free moment. Each site and saddle is converged to 0.03 eV/Å on DFT's own forces, and each saddle's DFT curvature along its path is negative or nearly zero, unless a doubt says otherwise. Forces had an SCF tolerance of 1e-6 eV an atom, which is looser than the default. Each energy had the default, and the program's search for lower electronic states.", "PBEsol": "Converged in the same way at its own lattice constant (+0.1%), with a cutoff of 420 eV. r²SCAN+rVV10's points didn't give its barriers, so it had a search of its own, from those paths.", "RPBE": "Converged in the same way at its own lattice constant (+3.2%), with a cutoff of 420 eV. r²SCAN+rVV10's points didn't give its barriers, so it had a search of its own, from those paths.", "search": "The learned potential PET-OMat-S v1.0.0, corrected to this case's 23 r²SCAN+rVV10 points, proposed the structures. From 7 unlike places it found 2 sites and traced 4 paths between sites, and 2 exchanges with one surface atom, of which DFT followed the lowest if it came within about 0.6 eV of the hops. Every energy here is DFT's, but which sites a saddle joins, and the stability of each point in other directions, rest on that corrected potential.", "left_out": "The energies have no zero-point or thermal part, and no spin–orbit coupling. The cell is neutral, and the surface has no defects but those named."}, "known_errors": ["Against 87 measured barriers on flat faces, mostly of metals, r²SCAN+rVV10's median error is 26% (0.08 eV), more often too high than too low, which misses our mark of 20%. Between cases that share an adatom or a substrate and differ by over 0.1 eV, it has the right order in 169 of 186 pairs, with a mean error of 47% of the mean difference. The measurements have errors too, and those of different laboratories sometimes differ severalfold. On the 67 that all three have, the median errors are 25% in r²SCAN+rVV10, 26% in PBEsol and 19% in RPBE.", "Against 26 measured adsorption energies of metal atoms, nearly all on metals, r²SCAN+rVV10's median error is 26% (0.53 eV; always guessing the measured median gives 15%), and it binds too strongly in 21. That misses our mark of 10%.", "A harder search from other starts, begun on another potential, was made for 24 random cases of this sort. It changed none of 31 barriers by over 0.03 eV, and 2 more had a value in only one of the searches. Rearranged structures are only met by chance, and it met one over 0.1 eV below the usual search's lowest in 1 of those cases. In one its lowest site was 1.6 eV (20%) higher.", "In 15 random cases on flat metals, two more layers with a finer k-mesh and more vacuum changed barriers by a mean of 0.01 eV (2% of their mean size) and at most 0.03 eV, and adsorption energies by a mean of 0.04 eV (1% or less of their mean size) and at most 0.14 eV. In 1 case the larger cell gave no barrier. In one more the two cells' lowest sites were unlike structures, 2.8 eV apart.", "In 11 random cases on flat metals, a wider cell changed barriers by a mean of 0.01 eV (3% of their mean size) and at most 0.07 eV, and adsorption energies by a mean of 0.04 eV (1% of their mean size) and at most 0.11 eV. In one more the two cells' lowest sites were unlike structures, 1.1 eV apart."], "meanings": "An adsorption energy is from the clean slab and the free atom, and is negative where the atom binds. A barrier for hopping is the highest saddle on the lowest route that was found from the adatom's lowest site to a copy of it, less that site's energy. A structure counts as rearranged, and not as a site, if an atom of the slab has left its place, or if the adatom lies over 2 Å below where it would touch the slab from above (by covalent radii). In an exchange the adatom takes a surface atom's place, and that atom becomes the adatom. Its barrier also counts from the lowest site.", "doubts": ["Some of these results are doubtful; see the notes after them."], "energies_eV": {"barrier for hopping, in the easiest direction": {"r²SCAN+rVV10": 0.402, "PBEsol": 0.339}, "barrier for hopping, in any other direction": {"r²SCAN+rVV10": 1.519, "PBEsol": 1.663, "RPBE": 1.323}, "barrier for exchange with a surface atom": {"r²SCAN+rVV10": 0.425, "PBEsol": 0.353, "RPBE": 0.324}, "adsorption energy": {"r²SCAN+rVV10": -3.678, "PBEsol": -4.042, "RPBE": -2.952}}, "not_found": ["The barrier for hopping in the easiest direction isn't given in RPBE, as RPBE's lowest route shares its saddle with a downhill exchange, so the atom may be trapped on the way. That route's top lies 0.32 eV above the site."], "agreement_between_methods": ["The barrier for hopping spans 0.063 eV among these 2 methods, or 17% of their mean size.", "The adsorption energy spans 1.090 eV among these 3 methods, or 31% of their mean size.", "Of the easiest hop and exchange, the easiest hop is lower in r²SCAN+rVV10, while the two lie within 0.02 eV in PBEsol.", "They agree on the sign of each energy that more than one of them gives."], "rates_per_second": {"about": "At 25, 100, 250 and 400 °C, for crossing one copy of that saddle from the site that its barrier counts from, by transition-state theory with no tunnelling or recrossing. Every method takes r²SCAN+rVV10's prefactors, which treat the adatom alone, on a held slab, as a quantum harmonic oscillator. The prefactors haven't been checked against measurements, and an error of 0.1 eV in a barrier changes a rate 49-fold at 25 °C and 5.6-fold at 400 °C.", "hopping, in the easiest direction": {"prefactor": "3.1e12, 3.0e12, 3.0e12, 3.0e12 (from vibrations of 3.2, 5.2 and 5.9 THz at the site, and 5.4 and 6.1 THz across the saddle)", "r²SCAN+rVV10": "4.9e5, 1.1e7, 4.1e8, 3.0e9", "PBEsol": "5.7e6, 8.0e7, 1.6e9, 8.8e9", "fastest_over_slowest": "12, 7.1, 4, 3"}, "hopping, in any other direction": {"prefactor": "5.7e12, 5.7e12, 5.6e12, 5.6e12 (from vibrations of 3.2, 5.2 and 5.9 THz at the site, and 3.4 and 5.4 THz across the saddle)", "r²SCAN+rVV10": "1.2e-13, 1.7e-8, 1.3e-2, 2.4e1", "PBEsol": "4.4e-16, 2.0e-10, 5.3e-4, 2.0e0", "RPBE": "2.5e-10, 7.7e-6, 1.0e0, 6.9e2", "fastest_over_slowest": "5.6e5, 3.9e4, 1.9e3, 3.5e2"}, "exchange with a surface atom": {"prefactor": "3.1e12, 3.0e12, 3.0e12, 3.0e12 (assumed to be that for hopping in the easiest direction, so these rates may be tenfold off or more)", "r²SCAN+rVV10": "2.0e5, 5.5e6, 2.4e8, 2.0e9", "PBEsol": "3.3e6, 5.2e7, 1.2e9, 6.9e9", "RPBE": "1.0e7, 1.3e8, 2.3e9, 1.1e10", "fastest_over_slowest": "51, 23, 9.4, 5.7"}}, "routes_in_r²SCAN+rVV10": {"barrier for hopping, in the easiest direction": "The route runs along the close-packed rows. On the corrected potential the route has 1 move, of 2.5 Å, and advances by (-2.5, 0.0) Å.", "barrier for hopping, in any other direction": "The route runs across the close-packed rows. On the corrected potential the route has 3 moves, of 1.4, 2.4 and 1.4 Å, and advances by (0.0, 3.6) Å.", "barrier for exchange with a surface atom": "On the corrected potential the Cu atom that is pushed out ends 4.4 Å from where the adatom was, across the close-packed rows."}, "sites_and_saddles_in_r²SCAN+rVV10": {"lowest site": {"place": "a hollow of the trough", "nearest_neighbours_A": "1 Cu at 2.36, 4 Cu at 2.48", "height_over_the_clean_slab's_outermost_atom_A": 1.13, "most_displaced_atom_of_the_slab": "Cu, by 0.09 Å", "adatom's_Bader_charge_e": 0.33, "adatom's_Hirshfeld_moment_muB": 3.23, "cell's_moment_muB": 2.96, "change_in_the_work_function_eV": -0.18, "atoms_around_the_adatom_A": "Fe 0.00 0.00 0.00; Cu -0.01 0.00 -2.36; Cu 1.26 -1.83 -1.09; Cu 1.26 1.83 -1.09; Cu -1.27 -1.83 -1.09; Cu -1.27 1.83 -1.09; Cu 2.50 0.00 -2.22; Cu -2.52 0.00 -2.22; Cu 1.26 -1.79 -3.57; Cu 1.26 1.79 -3.57; Cu -1.27 -1.79 -3.57; Cu -1.27 1.79 -3.57"}, "saddle of the hop in the easiest direction": {"energy_over_the_lowest_site_eV": 0.402, "place": "a long bridge, in the trough", "nearest_neighbours_A": "2 Cu at 2.33, 2 Cu at 2.50", "height_over_the_clean_slab's_outermost_atom_A": 1.09, "most_displaced_atom_of_the_slab": "Cu, by 0.29 Å", "adatom's_Bader_charge_e": 0.37, "adatom's_Hirshfeld_moment_muB": 3.38, "cell's_moment_muB": 3.44, "change_in_the_work_function_eV": -0.23, "adatom's_rough_share_of_the_motion_along_the_path": 0.88, "atoms_around_the_adatom_A": "Fe 0.00 0.00 0.00; Cu 0.00 -2.06 -1.07; Cu 0.00 2.06 -1.08; Cu 1.23 0.00 -2.18; Cu -1.23 0.00 -2.18; Cu 2.47 1.78 -1.05; Cu 2.47 -1.78 -1.05; Cu -2.47 -1.78 -1.05; Cu -2.47 1.78 -1.05; Cu 0.00 -1.80 -3.52; Cu 0.00 1.80 -3.52"}, "saddle of the hop in another direction": {"energy_over_the_lowest_site_eV": 1.519, "place": "a short bridge, on a row", "nearest_neighbours_A": "2 Cu at 2.36", "height_over_the_clean_slab's_outermost_atom_A": 1.96, "most_displaced_atom_of_the_slab": "Cu, by 0.05 Å", "adatom's_Bader_charge_e": 0.27, "adatom's_Hirshfeld_moment_muB": 3.68, "cell's_moment_muB": 3.95, "change_in_the_work_function_eV": -0.32, "adatom's_rough_share_of_the_motion_along_the_path": 0.97, "atoms_around_the_adatom_A": "Fe 0.00 0.00 0.00; Cu 1.30 0.00 -1.97; Cu -1.30 0.00 -1.97; Cu 0.00 -1.78 -3.09; Cu 0.00 1.78 -3.09; Cu 1.26 -3.55 -1.95; Cu -1.26 -3.55 -1.95; Cu 1.26 3.55 -1.95; Cu -1.26 3.55 -1.95; Cu -3.78 0.00 -1.95; Cu 3.78 0.00 -1.95"}, "saddle of the exchange": {"energy_over_the_lowest_site_eV": 0.425, "nearest_neighbours_A": "1 Cu at 2.37, 1 Cu at 2.39, 1 Cu at 2.40, 1 Cu at 2.60, 1 Cu at 2.65, 1 Cu at 2.66", "height_over_the_clean_slab's_outermost_atom_A": 0.54, "most_displaced_atom_of_the_slab": "Cu, by 1.70 Å, with its neighbours 1 Cu at 2.31, 1 Fe at 2.39, 1 Cu at 2.40, 1 Cu at 2.52, 1 Cu at 2.56 Å", "adatom's_Bader_charge_e": 0.39, "adatom's_Hirshfeld_moment_muB": 3.27, "cell's_moment_muB": 3.32, "change_in_the_work_function_eV": -0.07, "adatom's_rough_share_of_the_motion_along_the_path": 0.36, "atoms_around_the_adatom_A": "Fe 0.00 0.00 0.00; Cu -1.25 0.91 -1.79; Cu 0.46 -2.33 0.29; Cu 1.37 0.91 -1.75; Cu -2.40 -0.86 -0.49; Cu 0.05 2.60 -0.53; Cu 2.44 -0.93 -0.50; Cu 0.07 -0.88 -2.93; Cu -1.16 -2.66 -1.61; Cu 1.35 -2.72 -1.80; Cu -2.46 2.63 -0.53; Cu 2.57 2.64 -0.53; Cu -2.45 -0.92 -2.97; Cu 0.06 2.67 -3.00; Cu 2.59 -0.90 -2.98; Cu -3.73 0.86 -1.67"}, "end of the exchange": {"energy_over_the_lowest_site_eV": -0.003, "nearest_neighbours_A": "2 Cu at 2.49, 1 Cu at 2.52, 1 Cu at 2.54, 2 Cu at 2.55, 1 Cu at 2.58, 1 Cu at 2.60", "height_over_the_clean_slab's_outermost_atom_A": 0.14, "most_displaced_atom_of_the_slab": "Cu, by 2.51 Å, with its neighbours 1 Cu at 2.34, 1 Cu at 2.42, 1 Cu at 2.44, 1 Cu at 2.48, 1 Fe at 2.49 Å", "place": "in the place of the atom that it pushed out", "adatom's_Bader_charge_e": 0.42, "adatom's_Hirshfeld_moment_muB": 3.22, "cell's_moment_muB": 3.36, "change_in_the_work_function_eV": -0.1, "atoms_around_the_adatom_A": "Fe 0.00 0.00 0.00; Cu -1.25 1.73 -1.29; Cu 1.38 -1.84 0.97; Cu 1.28 1.74 -1.30; Cu -2.54 -0.05 -0.15; Cu 2.54 0.00 -0.12; Cu -1.26 -1.83 -1.27; Cu 0.00 -0.04 -2.58; Cu 1.26 -1.82 -1.36; Cu 0.01 3.49 -0.15; Cu -2.51 -0.05 -2.58; Cu 0.02 -3.61 -0.11; Cu 2.53 -0.04 -2.59"}}, "in_the_other_searches": {"PBEsol": {"lowest site": {"place": "a hollow of the trough", "nearest_neighbours_A": "1 Cu at 2.33, 4 Cu at 2.45", "size_of_the_adatom's_moment_muB": 3.11}, "saddle of the easiest hop": {"place": "a long bridge, in the trough", "nearest_neighbours_A": "2 Cu at 2.30, 2 Cu at 2.47", "size_of_the_adatom's_moment_muB": 3.23}}, "RPBE": {"lowest site": {"place": "a hollow of the trough", "nearest_neighbours_A": "1 Cu at 2.40, 4 Cu at 2.53", "size_of_the_adatom's_moment_muB": 3.15}, "saddle of the easiest hop": {"nearest_neighbours_A": "1 Cu at 2.41, 1 Cu at 2.42, 1 Cu at 2.48, 1 Cu at 2.62, 1 Cu at 2.65", "size_of_the_adatom's_moment_muB": 3.23}}}, "clean_surface": {"work_function_eV": {"r²SCAN+rVV10": 4.44, "PBEsol": 4.48, "RPBE": 4.18}, "top_layer's_d_band_centre_from_the_Fermi_level_eV": {"r²SCAN+rVV10": {"Cu": -2.43}}}, "free_atom": {"moment_muB": {"r²SCAN+rVV10": 4.0, "PBEsol": 4.0, "RPBE": 4.0}}, "notes_on_the_results": {"doubts": ["The search met a structure in which the atom has gone beneath the surface, or displaced or reacted with its atoms, and which is 0.12 eV lower in RPBE. So any barriers are those of a metastable adatom, and the barrier to that structure, which wasn't calculated, may be lower.", "The separate search in RPBE gave a lower barrier for exchange with a surface atom. Its saddle isn't quite r²SCAN+rVV10's, so the difference may be a missed path's, and not the functional's."]}, "run_times": ["r²SCAN+rVV10 relaxation of a bulk metal in the DFT code (1 atoms): 8 s on 8 vCPUs (AMD EPYC).", "r²SCAN+rVV10 relaxation of a clean slab (84 atoms): 425 s on 16 vCPUs (AMD EPYC).", "search for sites and paths on the learned potential PET-OMat-S v1.0.0 (85 atoms): 157 s on 8 vCPUs (AMD EPYC).", "r²SCAN+rVV10 single points that steer the search in the DFT code, 4 runs (85 atoms): 24 to 43 s each on one H100.", "search for sites and paths on the learned potential PET-OMat-S v1.0.0, corrected to the DFT points so far, 8 runs (85 atoms): 145 to 307 s each on 8 vCPUs (AMD EPYC, Intel Xeon).", "r²SCAN+rVV10 points that settle a minimum, and its search for lower states, in the DFT code, 2 runs (85 atoms): 38 to 68 s each on one H100.", "r²SCAN+rVV10 points that settle a saddle, and its search for lower states, in the DFT code, 4 runs (85 atoms): 66 to 155 s each on one H100.", "r²SCAN+rVV10 single point of a clean slab, with the search for lower states, in the DFT code (84 atoms): 486 s on 16 vCPUs (AMD EPYC).", "r²SCAN+rVV10 states of a free atom in the DFT code (1 atoms): 74 s on 8 vCPUs (AMD EPYC).", "r²SCAN+rVV10 single points for the adatom's vibrations in the DFT code, 3 runs (85 atoms): 60 to 93 s each on one H100.", "PBEsol relaxation of a bulk metal in the DFT code (1 atoms): 7 s on 8 vCPUs (AMD EPYC).", "PBEsol relaxation of a clean slab, 2 runs (84 atoms): 30 to 245 s each on 16 vCPUs (AMD EPYC).", "PBEsol single point of a clean slab, with the search for lower states, in the DFT code (84 atoms): 241 s on 16 vCPUs (AMD EPYC).", "PBEsol states of a free atom in the DFT code (1 atoms): 20 s on 8 vCPUs (AMD EPYC).", "PBEsol points that settle a minimum, and its search for lower states, in the DFT code, 2 runs (85 atoms): 28 to 34 s each on one H100.", "PBEsol points that settle a saddle, and its search for lower states, in the DFT code, 4 runs (85 atoms): 41 to 50 s each on one H100.", "PBEsol single points that steer the search in the DFT code (85 atoms): 14 s on one H100.", "RPBE relaxation of a bulk metal in the DFT code (1 atoms): 6 s on 8 vCPUs (AMD EPYC).", "RPBE relaxation of a clean slab, 2 runs (84 atoms): 29 to 254 s each on 16 vCPUs (AMD EPYC).", "RPBE single point of a clean slab, with the search for lower states, in the DFT code (84 atoms): 245 s on 16 vCPUs (AMD EPYC).", "RPBE states of a free atom in the DFT code (1 atoms): 76 s on 8 vCPUs (AMD EPYC).", "RPBE points that settle a minimum, and its search for lower states, in the DFT code, 3 runs (85 atoms): 31 to 40 s each on one H100.", "RPBE points that settle a saddle, and its search for lower states, in the DFT code, 4 runs (85 atoms): 49 to 62 s each on one H100.", "RPBE single points that steer the search in the DFT code, 3 runs (85 atoms): 12 to 17 s each on one H100."]}